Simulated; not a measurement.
{"formula": "Ca5Cu3", "space_group": "I4/mcm", "property": "electric field gradients and quadrupole couplings", "method": {"name": "r²SCAN", "program": "dft", "known_error": "In our tests on 74 crystals, 83 quadrupole couplings of various elements lay typically 10% from the measured ones, and within 25% four times in five, though small ones can be far off."}, "notes": ["The gradients are for atoms at rest. Vzz is the tensor's principal value of largest size. A coupling is the size of eQVzz/h, for the isotope's tabulated quadrupole moment Q (Stone, IAEA, INDC(NDS)-0833, 2021). A site's number counts its element's sites in the structure's order."], "caution": "Some of these results are doubtful; see the notes after them.", "values": {"sites": {"Ca1": {"Vzz_1e21_V_per_m2": 1.42, "asymmetry": 0.0, "isotope": "43Ca", "quadrupole_coupling_size_MHz": 1.4, "highest_NQR_line_MHz": 0.299}, "Ca2": {"Vzz_1e21_V_per_m2": 0.3, "asymmetry": 0.92, "isotope": "43Ca", "quadrupole_coupling_size_MHz": 0.297, "highest_NQR_line_MHz": 0.058}, "Cu1": {"Vzz_1e21_V_per_m2": -2.19, "asymmetry": 0.0, "Vzz_axis": "along c", "isotope": "63Cu", "quadrupole_coupling_size_MHz": 11.7, "highest_NQR_line_MHz": 5.83}, "Cu2": {"Vzz_1e21_V_per_m2": -2.24, "asymmetry": 0.28, "Vzz_axis": "at right angles to c (towards a neighbouring Cu)", "isotope": "63Cu", "quadrupole_coupling_size_MHz": 11.9, "highest_NQR_line_MHz": 6.04}}}, "structure": {"cell": {"a": 7.644, "c": 14.771}, "sites": [["Ca", "4c", 0, 0, 0], ["Ca", "16l", 0.1729, 0.6729, 0.1434], ["Cu", "4a", 0, 0, 0.25], ["Cu", "8h", 0.3886, 0.8886, 0]], "relaxed_in": "r²SCAN", "starting_structure": "a guess, made by putting other elements into another crystal's structure, and relaxing or resizing it with learned potentials"}, "ground_state": {"method": "r²SCAN", "program": "dft", "energy_above_hull_meV_per_atom": 31, "magnetic_order": "none"}, "notes_on_the_results": {"notes": ["By Löwdin's projections, Cu1's d orbitals hold 9.79 electrons, and dxy + dx²−y² − (dxz + dyz)/2 − dz² is 0.00, with z along the axis of Vzz; Cu2's d orbitals hold 9.78 electrons, and dxy + dx²−y² − (dxz + dyz)/2 − dz² is 0.00, with z along the axis of Vzz. These counts move charge from anions to cations, so they compare only between sites with like neighbours, and to about 0.03 electron. A positive imbalance makes Vzz more positive, but uneven p orbitals, which aren't counted, often outweigh it.", "At Ca1 and Ca2, a coarser mesh of k-points may change the gradient by up to a quarter, or by 0.04 × 10²¹ V/m² where it is small.", "Where the asymmetry is near 1, Vzz's sign and axis say little."]}, "run_times": {"this_property": ["r²SCAN single point with electric field gradients (16 atoms, 432 k-points): 20 s on 16 vCPUs (AMD EPYC).", "r²SCAN single point with electric field gradients (16 atoms, 200 k-points): 34 s on 4 vCPUs (AMD EPYC).", "r²SCAN single point (16 atoms, 200 k-points): 48 s on 4 vCPUs (AMD EPYC).", "Together these used 11 vCPU-minutes."]}}